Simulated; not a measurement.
{"material": "amorphous B₆₉Al₃₁ oxide", "family": "silicate glasses and oxynitrides", "design": {"base": "B", "second": "Al", "second_percent": 31, "third": null, "third_percent": 0, "fourth": null, "fourth_percent": 0, "nitrogen": 0}, "nominal_atomic_percent": {"Al": 12.4, "B": 27.6, "O": 60.0}, "method": "One cell of this glass, which learned potentials quenched from the melt and DFT then relaxed. One cell's values scatter about the glass's. Springs kept the hot anions from pairing. So fast a quench leaves more disorder than a real glass has, and the composition may really crystallise or unmix. VASP then calculated the cells in r²SCAN+rVV10 at one k-point, without spin. A cell counts as relaxed if no force is over 0.15 eV/Å. A learned potential proposes how the ions follow a strain or a field, and directions in which it slides are pinned. That can leave one cell's modulus a fifth too high. The moduli are Voigt's averages, an upper bound. Neighbours are counted within 1.32 times the cation's usual distance to its three nearest anions, and their means are over the cations. The mean bond length averages each kind of bond's median. The formation energy is from the elements' crystals and molecules, whose runs had their own cutoff and k-meshes, with no correction. The electrons' responses are plain r²SCAN's. The spectrum is of independent electrons on a finer mesh, with the empty bands raised by HSE06's shift. Tauc's line is fitted where α is 30,000 to 200,000 per cm, and no gap is given where it ends well below the cells' lowest transitions. The index is at 633 nm, from ε∞ in a finite field, with that spectrum's dispersion.", "check_against_measurements": {"summary": "Against measurements on dense films and bulk glasses of oxides and oxynitrides, this method's mean error, and its root-mean-square error in a change, were: density 1% low and 5% (45 cases); Young's modulus 18% low and 21% (29 cases); index 1% high and 3% (34 cases); dielectric constant κ 3% low and 37% (76 cases); Tauc gap 13% low and 23% (31 cases, and 1 with no value). Over amorphous materials of all sorts, they were 1% high and 2% for 50 bond lengths, and 1% high and 13% for 53 coordination numbers. No formation energy or thermal conductivity was compared.", "properties": {"density": {"bar": "met", "least_change_taken_as_resolved": "12%"}, "Young's modulus": {"bar": "missed, with an error in a change of 21% (23% among films), against a bar of 11% and 64% for predicting no change", "least_change_taken_as_resolved": "26%"}, "refractive index": {"bar": "missed, with an error in a change of 4.1% among films, against a bar of 3.5% and 19% for predicting no change", "least_change_taken_as_resolved": "7%"}, "dielectric constant κ": {"bar": "missed, with an error in a change of 37% (45% among films), against a bar of 15% and 90% for predicting no change", "least_change_taken_as_resolved": "57%"}, "Tauc gap": {"bar": "missed, with an error in a change of 23%, against a bar of 9% and 39% for predicting no change", "least_change_taken_as_resolved": "26%"}, "mean bond length": {"bar": "missed, with an error in a change of 2.7% among films, against a bar of 2% and 22% for predicting no change", "least_change_taken_as_resolved": "4%"}, "mean coordination number": {"bar": "missed, with an error in a change of 13% (15% among films), against a bar of 10% and 69% for predicting no change", "least_change_taken_as_resolved": "17%"}}}, "atoms_in_the_cell": {"Al": 12, "B": 28, "O": 60}, "density_g_per_cm3": 2.081, "youngs_modulus_gpa": 39.143, "mean_coordination": 3.45, "mean_bond_length_angstrom": 1.53, "formation_energy_ev_per_atom": -2.692, "bulk_modulus_gpa": 25.834, "shear_modulus_gpa": 15.689, "failures": [], "structure_from_the_learned_potential": {"cubic_cell_side_angstrom": 10.793, "positions_angstrom": {"Al": [[1.183, 6.544, 3.193], [8.658, 5.431, 8.934], [1.676, 2.749, 2.012], [8.268, 6.037, 5.825], [0.535, 7.06, 9.906], [8.859, 8.361, 9.941], [1.2, 9.053, 4.49], [2.537, 8.255, 1.53], [6.466, 7.764, 3.356], [2.653, 0.252, 1.28], [9.19, 7.846, 4.069], [1.086, 1.128, 5.574]], "B": [[3.497, 7.941, 10.098], [5.256, 2.833, 10.254], [3.491, 8.878, 7.841], [5.64, 9.177, 6.559], [8.24, 1.311, 8.334], [4.354, 9.773, 3.352], [1.82, 5.34, 0.808], [10.317, 0.072, 7.558], [6.94, 10.04, 0.573], [0.98, 8.774, 7.903], [5.617, 1.727, 8.047], [7.317, 7.683, 7.679], [0.384, 9.857, 0.141], [5.763, 2.911, 4.788], [9.872, 3.013, 9.152], [5.726, 0.743, 5.981], [5.439, 6.995, 0.712], [8.023, 3.68, 4.523], [4.967, 0.489, 10.741], [0.551, 1.486, 10.488], [10.034, 2.445, 3.643], [7.877, 10.135, 2.657], [9.805, 0.008, 3.945], [2.949, 0.791, 4.045], [6.214, 5.023, 10.252], [1.634, 5.004, 5.501], [3.233, 3.148, 5.41], [0.25, 6.882, 6.017]], "O": [[5.294, 4.111, 10.714], [8.991, 0.394, 7.653], [1.158, 5.529, 10.462], [0.212, 2.6, 9.829], [10.551, 8.711, 10.539], [7.817, 8.513, 8.564], [1.827, 5.301, 4.207], [7.322, 4.627, 9.644], [2.4, 3.988, 6.073], [5.039, 2.593, 8.906], [7.93, 8.867, 3.165], [4.494, 3.392, 5.025], [10.632, 9.556, 7.758], [8.776, 2.171, 9.216], [2.022, 6.466, 1.642], [7.988, 9.243, 0.34], [0.796, 7.487, 8.24], [4.888, 1.255, 6.976], [10.398, 1.208, 4.429], [2.2, 8.038, 10.448], [9.466, 6.698, 9.832], [7.814, 6.338, 7.518], [9.681, 7.153, 5.77], [4.3, 9.231, 6.809], [6.343, 8.017, 6.776], [1.499, 1.588, 0.681], [6.243, 10.272, 6.002], [4.034, 8.142, 8.88], [0.655, 5.595, 6.257], [1.954, 8.169, 3.246], [3.618, 9.708, 2.163], [10.309, 6.953, 3.15], [2.643, 1.375, 2.754], [1.328, 9.81, 1.147], [2.622, 1.916, 5.081], [4.166, 0.125, 4.124], [5.955, 10.351, 10.486], [0.024, 0.227, 10.279], [6.662, 3.792, 4.282], [4.242, 7.716, 0.494], [2.244, 4.176, 1.344], [8.768, 2.853, 3.728], [9.81, 4.204, 8.558], [8.861, 0.23, 3.018], [2.217, 9.371, 7.79], [6.215, 1.649, 5.072], [6.852, 10.554, 1.873], [8.592, 4.391, 5.502], [1.847, 10.663, 4.603], [0.227, 2.95, 2.944], [5.155, 8.794, 3.8], [1.135, 7.858, 5.704], [6.022, 6.969, 1.907], [5.946, 6.368, 10.416], [7.582, 6.899, 4.448], [6.901, 1.28, 8.104], [10.22, 9.562, 4.351], [0.434, 0.989, 7.107], [5.339, 1.78, 0.313], [3.674, 0.161, 10.663]]}}, "structure_relaxed_by_dft": {"cubic_cell_side_angstrom": 10.817, "positions_angstrom": {"Al": [[1.167, 6.557, 3.191], [8.682, 5.443, 8.942], [1.689, 2.747, 2.002], [8.3, 6.055, 5.838], [0.533, 7.074, 9.912], [8.87, 8.356, 9.999], [1.205, 9.08, 4.495], [2.544, 8.259, 1.539], [6.481, 7.786, 3.388], [2.645, 0.238, 1.296], [9.207, 7.876, 4.089], [1.084, 1.139, 5.571]], "B": [[3.502, 7.971, 10.127], [5.276, 2.825, 10.288], [3.507, 8.918, 7.865], [5.662, 9.218, 6.573], [8.24, 1.282, 8.358], [4.361, 9.793, 3.378], [1.824, 5.338, 0.795], [10.332, 0.066, 7.556], [6.946, 10.042, 0.597], [0.99, 8.801, 7.906], [5.634, 1.716, 8.072], [7.349, 7.711, 7.704], [0.385, 9.863, 0.137], [5.778, 2.931, 4.763], [9.882, 3.014, 9.16], [5.74, 0.764, 5.971], [5.449, 7.026, 0.733], [8.045, 3.702, 4.508], [4.969, 0.468, 10.785], [0.546, 1.475, 10.505], [10.064, 2.46, 3.628], [7.888, 10.161, 2.677], [9.834, 0.014, 3.942], [2.959, 0.801, 4.052], [6.228, 5.034, 10.29], [1.636, 5.02, 5.517], [3.247, 3.162, 5.399], [0.268, 6.919, 6.052]], "O": [[5.33, 4.102, 10.761], [9.005, 0.374, 7.681], [1.163, 5.55, 10.472], [0.193, 2.592, 9.852], [10.57, 8.716, 10.562], [7.842, 8.518, 8.619], [1.781, 5.305, 4.209], [7.343, 4.664, 9.67], [2.424, 4.011, 6.068], [5.073, 2.593, 8.938], [7.939, 8.899, 3.207], [4.5, 3.403, 4.986], [10.662, 9.575, 7.755], [8.777, 2.183, 9.204], [2.018, 6.464, 1.647], [8.006, 9.249, 0.37], [0.8, 7.51, 8.251], [4.917, 1.285, 6.974], [10.425, 1.218, 4.422], [2.199, 8.051, 10.475], [9.493, 6.699, 9.858], [7.849, 6.361, 7.531], [9.717, 7.165, 5.78], [4.321, 9.271, 6.837], [6.383, 8.066, 6.799], [1.483, 1.572, 0.69], [6.253, 10.311, 5.993], [4.046, 8.186, 8.912], [0.69, 5.635, 6.3], [1.95, 8.176, 3.255], [3.605, 9.725, 2.193], [10.325, 6.992, 3.152], [2.658, 1.379, 2.75], [1.321, 9.819, 1.155], [2.623, 1.928, 5.082], [4.178, 0.133, 4.142], [5.951, 10.343, 10.541], [0.036, 0.207, 10.283], [6.683, 3.814, 4.272], [4.242, 7.743, 0.508], [2.261, 4.165, 1.308], [8.8, 2.87, 3.723], [9.827, 4.21, 8.566], [8.89, 0.229, 3.006], [2.228, 9.402, 7.814], [6.229, 1.667, 5.059], [6.853, 10.563, 1.896], [8.618, 4.414, 5.492], [1.847, 10.693, 4.595], [0.242, 2.955, 2.931], [5.161, 8.809, 3.823], [1.138, 7.91, 5.734], [6.044, 7.015, 1.923], [5.932, 6.374, 10.462], [7.604, 6.92, 4.472], [6.896, 1.211, 8.166], [10.25, 9.592, 4.355], [0.417, 0.992, 7.098], [5.346, 1.762, 0.316], [3.668, 0.15, 10.709]]}}, "run_times": ["melt and quench on the learned potential PET-MAD-S 1.6 (with VASP's single points, to correct its pressure), 6 runs (100 atoms): 6,078 to 7,622 s each on 4 vCPUs (AMD EPYC).", "r²SCAN+rVV10 relaxation in VASP, 6 runs (100 atoms): 202 to 413 s each on 16 vCPUs (AMD EPYC, Intel Xeon).", "r²SCAN response to a field in VASP, 4 runs (100 atoms): 561 to 1,023 s each on 16 vCPUs (AMD EPYC, Intel Xeon).", "r²SCAN response to a field in VASP (again, by damped steps, as the Born charges had missed their sum rule) (100 atoms): 1,677 s on 16 vCPUs (AMD EPYC).", "r²SCAN+rVV10 force constants in VASP, 4 runs (100 atoms): 340 to 597 s each on 16 vCPUs (AMD EPYC, Intel Xeon).", "r²SCAN+rVV10 elastic constants in VASP, 6 runs (100 atoms): 525 to 1,451 s each on 16 vCPUs (AMD EPYC, Intel Xeon).", "HSE06 levels in VASP, 4 runs (100 atoms): 97 to 158 s each on 16 vCPUs (AMD EPYC).", "r²SCAN optical spectrum in VASP, 4 runs (100 atoms): 298 to 844 s each on 16 vCPUs (AMD EPYC, Intel Xeon)."]}